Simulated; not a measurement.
{"formula": "BaNi3V2O8(OH)2", "space_group": "R-3m", "property": "band gap", "method": {"name": "HSE06, without phonons or spin–orbit coupling", "program": "dft", "known_error": "In our tests on 44 magnetic insulators of 3d metals, HSE06 missed the measured gap, mostly an edge of absorption, by 0.7 eV on average, and was usually too wide."}, "notes": ["Whether the gap is direct is judged in the zone of the magnetic cell, which is twice as large as the crystal's primitive cell and folds its bands.", "Excitations within a partly filled d shell can absorb light far below this gap.", "The remaining notes are on the crystal's structure and ground state.", "r²SCAN+U can choose the wrong magnetic order, or give one to a crystal that really has none."], "values": {"band_gap_eV": 3.83, "gap_type": "indirect, but nearly direct", "least_direct_gap_eV": 3.85, "sizes_of_the_largest_moments_within_atomic_spheres_μB": {"Ni": 1.68}}, "structure": {"cell": {"a": 5.868, "c": 20.981}, "sites": [["Ba", "3a", 0, 0, 0], ["Ni", "9d", 0.5, 0, 0.5], ["V", "6c", 0, 0, 0.4153], ["O", "6c", 0, 0, 0.2123], ["O", "6c", 0, 0, 0.336], ["O", "18h", 0.1632, 0.8368, 0.5593], ["H", "6c", 0, 0, 0.2592]], "relaxed_in": "r²SCAN+U (U = 2.4 eV on Ni and 1 eV on V)", "starting_structure": "a calculated one from the Materials Project"}, "ground_state": {"method": "r²SCAN+U", "program": "dft", "energy_above_hull_meV_per_atom": 0, "band_gap_eV": 2.73, "magnetic_order": "antiferromagnetic"}, "notes_on_the_results": {"notes": ["The remaining notes are on the crystal's structure and ground state.", "The crystal's relaxation began in space group C2/m with 18 atoms in the primitive cell, and ended within 0.03 Å of the higher symmetry of space group R-3m."]}, "run_times": {"this_property": ["HSE06 single point with band energies (36 atoms, 18 k-points, bands at 7 k-points, spin-polarised): 3.4 min on 16 vCPUs (AMD EPYC)."]}}